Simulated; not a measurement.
{"formula": "ZrCuSn", "space_group": "P6_3/mmc", "property": "optical response and colour of a metal", "method": {"name": "r²SCAN", "program": "dft", "known_error": "In our tests on 21 metals, its reflectance near 633 nm missed the measured one by 4 percentage points in the median, but by 19 to 28 in copper, TiN and AuAl₂, and in an earlier test by 38 in VN."}, "notes": ["The spectrum is that of independent particles, without local fields or spin–orbit coupling. The free electrons' damping isn't calculated, but taken as 0.1 eV. The transitions between bands are smeared by 0.1 eV, and their lifetimes, which would smooth peaks and dips, are left out.", "A reflectance is a flat surface's at normal incidence, and the colour is that of its mirror reflection in daylight. They and ε are means over polarisations. The film is free-standing and has that mean ε, and the sunlight is AM1.5G. The sphere is far smaller than the wavelength, and a value for a range is a mean over photon energy. The dip is the lowest clear local minimum from 390 to 750 nm, and its place is only rough.", "r²SCAN puts the filled d bands of Cu too high, so any transitions from them begin too low, in a true metal by some tenths of an eV.", "The lowest plasmon is taken as the first energy at which ε₁ rises through zero with an ε₂ under 2, or under 5 if that zero is sharp. The strongest peak of energy loss can lie far higher. Over 8 eV ε₁ often grazes zero, so the plasmon can be many eV wide, and another zero could have counted. Its energy hasn't been tested against measurement."], "caution": "The crystal's structure or ground state is in some doubt; see the notes after the results.", "structure": {"cell": {"a": 4.452, "c": 6.503}, "sites": [["Zr", "2a", 0, 0, 0], ["Cu", "2c", "1/3", "2/3", 0.25], ["Sn", "2d", "1/3", "2/3", 0.75]], "relaxed_in": "r²SCAN", "starting_structure": "a calculated one from the Open Quantum Materials Database"}, "values": {"unscreened_plasma_energy_of_free_electrons_eV": 3.29, "least_unscreened_plasma_energy_over_polarisations_eV": 2.22, "polarisation_of_plasmon_and_onset": "along c", "lowest_plasmon_eV": 15.32, "interband_onset_eV": null, "reflectance_percent": {"450 nm": 44, "550 nm": 47, "633 nm": 48, "650 nm": 49}, "permittivity_at_633_nm": {"ε1": 4.9, "ε2": 18}, "dip_in_reflectance": {"wavelength_nm": 430, "reflectance_percent": 42}, "interband_ε2": {"0.5 eV": 21, "0.75 eV": 29, "1 eV": 31, "1.25 eV": 27, "1.5 eV": 23, "2 eV": 17, "3 eV": 14, "5 eV": 12}, "colour_CIELAB": {"L*": 74, "a*": 0, "b*": 3, "C*": 3}, "sunlight_absorbed_by_an_opaque_piece_percent": 49, "daylight_through_a_10_nm_film_percent": 27, "width_of_hyperbolic_range_eV": 0.0, "absorption_of_a_small_sphere_in_water_um2_per_um3": {"400 to 700 nm": 13, "700 to 1350 nm": 5.0}, "mean_interband_ε2_from_800_to_2500_nm": 27}, "ground_state": {"method": "r²SCAN", "program": "dft", "energy_above_hull_meV_per_atom": 20, "magnetic_order": "none"}, "notes_on_the_results": {"notes": ["The free electrons' plasma energy is 3.29 eV (2.2 across c and 4.7 along c). The plasmon is given for light polarised along c, where the crystal conducts best. That polarisation's ε₁ first rises through zero at 0.73 eV, but with an ε₂ of 27 that is too damped to count as a plasmon. The lowest zero that is sharp, or has little loss, is the plasmon at 15.32 eV.", "Up to 8 eV, the mean ε₂ of the transitions between bands has a local peak of 32 at 0.9 eV. For light polarised along c, the ε₂ of the transitions between bands is already over 1 at 0.3 eV, the lowest energy that is looked at, so no onset is given. A clear window, in which it stays under 1 just above the plasmon, is looked for only where the plasmon lies under 5 eV.", "At 633 nm, depending on the polarisation, it reflects 47% across c and 51% along c, a contrast of 4 points.", "The absorption of a small sphere of it in water has no strong, clear peak between 0.5 and 5 eV, but rises to 43 μm² per μm³ by 5 eV. The sphere's plasmon needs ε₁ near −3.5 and a small ε₂.", "From 4.56 eV to 5.03 eV, ε₁ is negative for one polarisation and positive for another, and that is the widest of several such stretches. But to count as hyperbolic it has to be larger in size than ε₂ in both, and no such range is 0.05 eV wide. Within that stretch it comes nearest at 4.76 eV, where ε is −2.2 + 12i across c and 2.2 + 12i along c.", "The remaining notes are on the crystal's structure and ground state.", "The crystal lies 20 meV per atom above another structure of this formula, one from the Materials Project in space group Pnma."]}, "run_times": {"this_property": ["r²SCAN single point with independent-particle optics (6 atoms, 700 k-points, 90 bands, k·p interpolation between the k-points): 72 s on 4 vCPUs (Intel Xeon)."]}}